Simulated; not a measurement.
{"material": "amorphous SiO₂/largely crystalline HfO₂ with an oxide layer of 50% Ce and 50% Te", "family": "dipole layers between amorphous silica and largely crystalline hafnia", "design": {"dopant": "Ce", "codopant": "Te", "share": 50}, "added_cations_1e14_per_cm2": {"Ce": 3.63, "Te": 3.63}, "method": "Learned potentials made this structure. NEP89 quenched the two films, and PET-MAD relaxed them, and then, with every mass set to 25 u, melted the middle of the stack at 5000 K, held it at 3200 K for 4.5 ps, cooled it to 1400 K in 9 ps and then to 100 K, and relaxed it. r²SCAN at 500 eV (PAW, Γ point, dipole correction) then relaxed it for up to 12 steps, towards 0.12 eV/Å. Atoms tagged 0 stayed where the potentials put them, and those tagged 2 moved as one body. The undoped stacks' and crystalline oxides' values were calculated beforehand in the DFT code, with the same PAW files. A threshold shift is the vacuum step of a blank, which is the same stack with a layer of HfO₂, less this stack's.", "check_against_measurements": "This method missed its check: for six elements, differences between mean shifts were 0.32 V off, where 0.25 was allowed and predicting no change gives 0.44. That supports a large change's direction, and not its size. The other quantities are unchecked. No measured shift was compared for Ce. No measured shift was compared for Te.", "limits": "There is no silicon channel, gate metal or fixed charge, and the layer was put at the interface by hand. The potentials have no explicit long-range electrostatics. PET-MAD's energies favour large dipoles more than r²SCAN's do, so it probably exaggerates differences between layers. The slab's free faces can set its gap. The melt's height is fixed by an assumed volume for each oxide, which the added thickness mostly repeats.", "note": "This is one small glass. Its step scatters from glass to glass by 0.6 to 1.2 V, depending on the layer, so only the mean of many is a prediction. A state's shares are as the DFT code divides it among the atoms, and another division would give other shares.", "zero_of_the_shifts": "The blank only adds HfO₂ to HfO₂, which should shift nothing, yet its vacuum step lies 0.26 ± 0.05 V from that of the stack with no layer, for an unknown cause. So the zero of these shifts is unsure by about that much, and those from the blank were mostly more negative than the measured ones.", "threshold_shift_of_all_cells_V": {"mean": -0.607, "standard_error": 0.07, "cells": 121, "mean_from_the_stack_with_no_layer": -0.352}, "left_out_of_the_mean_because": "the gap was under 0.2 eV", "r2SCAN": {"vacuum_step_hafnia_less_silica_eV": -1.835, "slab_gap_eV": 0.043, "highest_filled_state_shares": {"O": 0.92, "Si": 0.05, "Hf": 0.0, "Ce": 0.02, "Te": 0.0}, "lowest_empty_state_shares": {"O": 0.04, "Si": 0.0, "Hf": 0.0, "Ce": 0.95, "Te": 0.0}, "threshold_shift_V": 0.867, "largest_force_left_eV_per_angstrom": 0.258, "dopants": {"Ce": {"effective_coordination_number": 5.19, "oxygen_bond_angstrom": 2.241, "share_of_its_oxygens_on_Si": 0.32, "share_of_its_oxygens_on_Hf": 0.47}, "Te": {"effective_coordination_number": 3.29, "oxygen_bond_angstrom": 1.921, "share_of_its_oxygens_on_Si": 0.07, "share_of_its_oxygens_on_Hf": 0.71}}, "Si_O_Si_bridges": 45, "oxygens_on_one_Si": 6, "O_O_bonds": 0}, "structure_from_the_learned_potentials": {"cell_angstrom": [10.5, 10.5, 30.0], "elements": "O O O Si O O Si O O Si Si Si O O Si Si O Si O Si O Si Si Si O O Si O Si O O O Si Si O O Si O O Si O O Si O O O O O O O O O O Si O Si Si O O Si O O O O O O O O Si O O O O Hf Hf O O O O O O O O Hf Hf O O Hf O O O Hf O O O O Hf Hf O O O O Hf O Hf O O O Hf O Hf Hf O O O O O Hf Hf Hf O O O Hf Hf O O Hf O Hf O O O Hf O Hf O O O O Hf O Hf O Ce Ce O O Te Te O Te O O O O O Ce O O O O O Ce O O O Te", "tags": "011011110011110001000010000011011101011110111101000011001110011110001010212112212221211212111111112222111222212212111221122122111222221121122211111111111111111111111111", "positions_angstrom": [[9.99, 1.163, 5.441], [6.663, 1.419, 10.65], [2.262, 0.002, 12.774], [6.334, 0.602, 7.231], [10.245, 8.392, 9.4], [7.436, 5.501, 12.548], [8.075, 4.102, 11.983], [0.083, 9.364, 11.849], [8.33, 4.993, 7.933], [7.31, 4.896, 9.197], [10.472, 1.799, 9.374], [4.121, 8.971, 9.708], [8.234, 9.633, 10.695], [0.124, 3.221, 10.051], [10.016, 8.405, 7.821], [2.273, 7.023, 7.051], [2.165, 5.665, 6.153], [6.604, 6.623, 11.677], [5.89, 4.426, 8.517], [10.462, 2.546, 6.23], [2.137, 4.033, 8.222], [7.879, 7.685, 6.007], [3.51, 3.741, 11.881], [8.198, 4.75, 6.316], [9.816, 9.944, 7.32], [5.176, 10.099, 6.679], [4.969, 8.501, 6.901], [7.59, 0.715, 6.212], [6.089, 1.834, 12.071], [6.945, 6.279, 10.097], [8.616, 7.689, 7.445], [4.61, 2.512, 11.878], [0.534, 4.104, 11.28], [9.53, 8.659, 10.796], [2.608, 6.528, 8.576], [7.865, 3.941, 10.376], [9.007, 10.452, 5.996], [1.833, 3.487, 12.118], [3.524, 4.536, 10.445], [7.705, 0.45, 9.924], [5.476, 2.36, 17.537], [3.49, 7.952, 6.456], [3.754, 7.452, 12.263], [6.852, 8.141, 12.36], [8.981, 1.319, 9.603], [6.05, 0.381, 12.895], [8.546, 9.016, 5.244], [10.298, 7.916, 18.088], [6.987, 0.029, 8.596], [0.841, 7.789, 7.1], [8.214, 6.169, 5.474], [1.482, 3.083, 5.869], [3.342, 7.937, 10.783], [5.742, 9.385, 12.268], [6.249, 7.796, 6.163], [5.566, 3.624, 7.118], [2.37, 5.156, 9.419], [5.017, 6.43, 12.01], [0.912, 0.837, 10.338], [2.477, 4.132, 6.637], [10.492, 2.224, 7.813], [7.207, 2.888, 12.693], [5.332, 9.522, 10.729], [3.147, 10.04, 9.118], [3.753, 4.314, 16.152], [5.664, 2.043, 7.431], [4.088, 3.887, 6.49], [4.992, 8.235, 8.49], [0.965, 0.265, 11.878], [6.736, 4.058, 6.07], [1.132, 5.412, 10.493], [9.41, 3.754, 5.886], [3.511, 0.42, 22.742], [9.06, 0.29, 20.447], [2.099, 5.677, 23.227], [7.687, 2.126, 21.016], [2.61, 9.147, 20.929], [8.72, 2.178, 24.707], [8.722, 9.174, 24.708], [1.856, 3.665, 19.107], [0.984, 0.427, 22.942], [6.235, 3.928, 22.942], [0.662, 9.178, 24.754], [6.284, 2.008, 19.344], [10.015, 0.426, 24.334], [9.839, 0.863, 15.722], [0.651, 9.032, 14.772], [2.1, 9.177, 23.228], [6.806, 8.831, 17.234], [8.72, 5.678, 24.709], [2.359, 2.254, 21.221], [8.762, 3.935, 20.465], [10.076, 10.453, 18.568], [0.112, 5.916, 14.408], [7.635, 5.64, 21.144], [7.64, 9.227, 21.027], [3.481, 7.189, 20.656], [1.261, 9.178, 19.082], [8.763, 7.421, 22.75], [3.47, 9.174, 24.7], [8.763, 0.422, 22.751], [0.661, 2.178, 24.755], [3.539, 6.254, 17.372], [4.859, 5.62, 21.138], [10.089, 9.502, 16.594], [6.236, 0.429, 22.942], [3.51, 3.924, 22.744], [0.982, 3.927, 22.939], [4.763, 7.427, 24.329], [2.56, 7.019, 13.264], [7.351, 9.178, 23.235], [2.098, 2.178, 23.227], [5.132, 0.108, 19.606], [5.909, 2.177, 24.756], [4.708, 2.461, 20.451], [1.708, 5.753, 16.664], [10.199, 2.059, 20.35], [4.763, 0.426, 24.328], [10.015, 3.926, 24.333], [6.107, 5.817, 19.562], [8.366, 6.054, 16.922], [0.985, 7.426, 22.941], [6.236, 7.428, 22.944], [3.332, 4.032, 20.593], [4.763, 3.926, 24.328], [5.91, 5.676, 24.756], [8.765, 8.319, 15.516], [6.534, 9.149, 19.203], [5.134, 7.79, 19.71], [7.35, 2.178, 23.234], [3.468, 2.175, 24.698], [3.47, 5.678, 24.699], [0.663, 5.676, 24.754], [10.015, 7.426, 24.333], [4.104, 5.119, 18.946], [8.997, 7.383, 20.678], [3.512, 7.422, 22.743], [2.045, 0.603, 19.263], [10.262, 9.021, 20.636], [8.76, 3.925, 22.751], [7.35, 5.678, 23.236], [5.91, 9.179, 24.755], [3.478, 0.669, 20.647], [5.715, 6.296, 17.446], [10.338, 5.766, 17.822], [2.841, 9.364, 14.995], [2.211, 5.678, 21.139], [9.701, 4.211, 12.227], [7.037, 7.221, 16.228], [4.834, 2.747, 15.802], [7.058, 3.967, 19.304], [0.682, 2.259, 18.656], [3.639, 1.33, 15.603], [1.577, 9.581, 17.034], [9.954, 5.722, 20.1], [0.801, 3.214, 14.948], [3.782, 4.426, 13.317], [2.06, 5.027, 14.487], [3.695, 7.797, 16.004], [4.469, 8.745, 13.111], [9.255, 7.3, 11.594], [2.494, 7.429, 18.818], [7.609, 7.324, 19.271], [9.9, 7.62, 13.638], [9.68, 3.683, 18.534], [0.016, 1.294, 12.859], [7.61, 0.461, 19.031], [0.808, 1.379, 14.624]]}, "structure_after_r2SCAN": {"cell_angstrom": [10.5, 10.5, 30.0], "elements": "O O O Si O O Si O O Si Si Si O O Si Si O Si O Si O Si Si Si O O Si O Si O O O Si Si O O Si O O Si O O Si O O O O O O O O O O Si O Si Si O O Si O O O O O O O O Si O O O O Hf Hf O O O O O O O O Hf Hf O O Hf O O O Hf O O O O Hf Hf O O O O Hf O Hf O O O Hf O Hf Hf O O O O O Hf Hf Hf O O O Hf Hf O O Hf O Hf O O O Hf O Hf O O O O Hf O Hf O Ce Ce O O Te Te O Te O O O O O Ce O O O O O Ce O O O Te", "tags": "011011110011110001000010000011011101011110111101000011001110011110001010212112212221211212111111112222111222212212111221122122111222221121122211111111111111111111111111", "positions_angstrom": [[9.99, 1.163, 5.441], [6.732, 1.434, 10.628], [2.456, 0.217, 12.594], [6.334, 0.602, 7.231], [10.214, 8.369, 9.407], [7.358, 5.501, 12.501], [8.072, 4.13, 11.972], [0.236, 9.505, 11.723], [8.33, 4.993, 7.933], [7.31, 4.896, 9.197], [10.514, 1.841, 9.356], [4.089, 9.051, 9.616], [8.253, 9.65, 10.728], [0.085, 3.246, 10.087], [10.016, 8.405, 7.821], [2.273, 7.023, 7.051], [2.165, 5.665, 6.153], [6.575, 6.636, 11.608], [5.89, 4.426, 8.517], [10.462, 2.546, 6.23], [2.137, 4.033, 8.222], [7.879, 7.685, 6.007], [3.562, 3.723, 11.797], [8.198, 4.75, 6.316], [9.816, 9.944, 7.32], [5.176, 10.099, 6.679], [4.969, 8.501, 6.901], [7.59, 0.715, 6.212], [6.113, 1.827, 12.025], [6.992, 6.299, 10.054], [8.616, 7.689, 7.445], [4.631, 2.476, 11.78], [0.542, 4.133, 11.293], [9.58, 8.732, 10.82], [2.608, 6.528, 8.576], [7.873, 3.94, 10.371], [9.007, 10.452, 5.996], [1.885, 3.541, 12.111], [3.544, 4.531, 10.386], [7.75, 0.448, 9.902], [5.985, 2.717, 17.164], [3.49, 7.952, 6.456], [3.721, 7.484, 12.114], [6.803, 8.153, 12.24], [9.067, 1.261, 9.62], [6.029, 0.37, 12.852], [8.546, 9.016, 5.244], [10.837, 8.198, 17.781], [6.987, 0.029, 8.596], [0.841, 7.789, 7.1], [8.214, 6.169, 5.474], [1.482, 3.083, 5.869], [3.27, 8.045, 10.687], [5.72, 9.397, 12.156], [6.249, 7.796, 6.163], [5.566, 3.624, 7.118], [2.37, 5.156, 9.399], [4.97, 6.465, 11.853], [1.083, 0.939, 10.2], [2.477, 4.132, 6.637], [10.492, 2.224, 7.813], [7.222, 2.886, 12.674], [5.283, 9.613, 10.647], [3.147, 10.091, 8.958], [4.228, 4.648, 15.906], [5.664, 2.043, 7.431], [4.088, 3.887, 6.49], [4.992, 8.235, 8.49], [1.131, 0.402, 11.73], [6.736, 4.058, 6.07], [1.145, 5.429, 10.492], [9.41, 3.754, 5.886], [4.094, 0.77, 22.356], [9.592, 0.656, 20.098], [2.682, 6.026, 22.841], [8.247, 2.474, 20.63], [3.176, 9.503, 20.585], [9.302, 2.528, 24.321], [9.304, 9.524, 24.322], [2.491, 3.927, 18.698], [1.566, 0.777, 22.556], [6.818, 4.278, 22.556], [1.244, 9.527, 24.368], [6.838, 2.368, 18.95], [10.598, 0.776, 23.948], [10.034, 1.04, 15.467], [1.123, 9.31, 14.594], [2.682, 9.526, 22.841], [7.365, 9.218, 16.842], [9.303, 6.028, 24.323], [2.93, 2.604, 20.842], [9.329, 4.298, 20.072], [10.578, 10.748, 18.262], [0.414, 6.078, 14.684], [8.204, 6.009, 20.754], [8.207, 9.578, 20.631], [4.068, 7.522, 20.292], [1.805, 9.53, 18.81], [9.346, 7.771, 22.364], [4.052, 9.524, 24.314], [9.346, 0.772, 22.365], [1.244, 2.527, 24.369], [4.02, 6.699, 17.053], [5.46, 5.955, 20.782], [10.52, 9.736, 16.364], [6.818, 0.779, 22.556], [4.093, 4.274, 22.358], [1.565, 4.276, 22.553], [5.346, 7.776, 23.943], [2.488, 6.942, 13.023], [7.934, 9.528, 22.849], [2.68, 2.528, 22.841], [5.681, 0.468, 19.199], [6.492, 2.527, 24.369], [5.278, 2.812, 20.069], [2.197, 6.037, 16.494], [10.767, 2.422, 19.97], [5.345, 0.776, 23.941], [10.598, 4.276, 23.947], [6.672, 6.194, 19.182], [8.617, 6.283, 16.527], [1.567, 7.776, 22.555], [6.819, 7.778, 22.558], [3.906, 4.376, 20.217], [5.346, 4.276, 23.942], [6.492, 6.026, 24.37], [9.305, 8.464, 15.24], [7.09, 9.518, 18.826], [5.737, 8.16, 19.411], [7.932, 2.528, 22.848], [4.051, 2.525, 24.312], [4.053, 6.028, 24.313], [1.246, 6.025, 24.368], [10.598, 7.776, 23.947], [4.625, 5.592, 18.633], [9.575, 7.715, 20.27], [4.095, 7.772, 22.356], [2.586, 0.941, 18.917], [10.834, 9.363, 20.324], [9.343, 4.275, 22.365], [7.933, 6.027, 22.85], [6.492, 9.529, 24.369], [4.048, 1.023, 20.272], [6.165, 6.754, 17.08], [10.632, 6.076, 17.252], [3.281, 9.937, 14.857], [2.785, 6.019, 20.755], [9.706, 4.294, 12.245], [7.452, 7.604, 15.825], [5.311, 3.135, 15.466], [7.623, 4.334, 18.909], [1.249, 2.602, 18.288], [4.046, 1.769, 15.328], [2.039, 10.015, 16.746], [10.474, 6.045, 19.657], [0.815, 3.451, 14.836], [3.959, 4.424, 13.196], [2.352, 5.078, 14.461], [4.113, 8.247, 15.726], [4.429, 8.75, 12.98], [9.381, 7.441, 11.757], [3.097, 7.896, 18.474], [8.187, 7.688, 18.856], [10.616, 7.743, 13.494], [10.248, 4.01, 18.13], [0.152, 1.43, 12.688], [8.156, 0.826, 18.654], [0.954, 1.653, 14.419]]}, "run_times": ["melt and quench of 2 cells with the learned potential PET-MAD, 64 runs (168 atoms): 3,313 to 7,117 s each on 4 vCPUs (AMD EPYC).", "r²SCAN relaxation, 127 runs (168 atoms): 425 to 18,325 s each on 16 vCPUs (AMD EPYC, Intel Xeon).", "HSE06 single point, 4 runs (168 atoms): 764 to 3,109 s each on 16 vCPUs (AMD EPYC, Intel Xeon)."]}